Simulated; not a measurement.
{"formula": "Sr2Pt2In", "space_group": "C2/c", "property": "vacancy", "of": {"defect": "In vacancy", "charge": 0}, "method": {"name": "r²SCAN supercell, relaxed in a fixed cell", "program": "dft", "known_error": "In 25 pure metals the vacancy's energy was 0.3 eV from the measured one on average and up to 1.1 eV off; no alloy or metallic compound was checked, and of magnetic compounds only two oxides, whose O vacancies were 0.3 and 0.9 eV too high."}, "notes": ["It is in a supercell of 60 atoms that repeats every 10.4 Å.", "In the compound the chemical potential of In is at most its element's, and wherever it is lower, the vacancy costs less by as much.", "The values leave out spin–orbit coupling."], "values": {"formation_energy_with_its_atom_put_in_its_element_eV": 2.26, "the_same_with_no_atom_moved_eV": 2.44, "element_as": "tetragonal In (space group I4/mmm)", "change_of_net_moment_muB": 0.0}, "structure": {"cell": {"a": 10.353, "b": 6.016, "c": 8.31, "beta": 103.2}, "sites": [["Sr", "8f", 0.1478, 0.1429, 0.1469], ["Pt", "8f", 0.1376, 0.3615, 0.502], ["In", "4e", 0, 0.6327, 0.25]], "relaxed_in": "r²SCAN", "starting_structure": "a measured one from the Crystallography Open Database"}, "ground_state": {"method": "r²SCAN", "program": "dft", "energy_above_hull_meV_per_atom": 0, "magnetic_order": "none"}, "notes_on_the_results": {"notes": ["Relaxing moves the nearest atoms: 4 Pt by 0.16 Å outwards.", "A learned potential (PET-OMat) gave DFT its first guess, and found no other low minimum by pushing the atoms around this vacancy."]}, "run_times": {"this_property": ["The learned potential PET-OMat, relaxations of a supercell with a vacancy (59 atoms, 1 defect position): 27 s on 16 vCPUs (Intel Xeon).", "r²SCAN relaxation in a fixed cell, 2 runs (12 k-points): 37 s (59 atoms, 5 steps) and 2.1 min (60 atoms, 4 steps) on 16 vCPUs.", "r²SCAN single point, 5 runs: from 19 s (10 atoms, 576 k-points) to 4.2 min (59 atoms, 12 k-points, spin-polarised) on 16 vCPUs, summing to 9.4 min.", "r²SCAN single point (10 atoms, 72 k-points): 13 s on 4 vCPUs (Intel Xeon).", "Together these used 3.4 vCPU-hours.", "Its runs, timed or not, include those on the perfect crystal, but not any shared ones behind its element's energy."]}}